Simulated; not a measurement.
{"formula": "Zr3Fe3GaGe2", "space_group": "P-62m", "property": "plasma frequency and Fermi velocity", "method": {"name": "r²SCAN", "program": "The DFT code and BoltzTraP2 26.3.1", "known_error": "In our tests on 28 metals, its plasma frequencies missed the measured ones by 13% in the median and were mostly too high, most of all in the magnets Fe and FeSn, at 1.7 and 2.6 times the measured."}, "notes": ["BoltzTraP2 interpolated the bands from 819 irreducible k-points. The sums over the Fermi surface are at 300 K, without spin–orbit coupling, averaged over magnetic domains. The plasma frequency is Drude's, unscreened. All electrons are taken to have one mean free path λ, which isn't calculated. Correlations that make electrons heavier are left out.", "These are the figures of the magnetic order that is given, and can change much with that order.", "The remaining notes are on the crystal's structure and ground state.", "r²SCAN puts the magnetic metals Cr, Fe and Co too low in energy beside many of their compounds, so one that has been made can seem unstable, most of all where that element is among its competing phases.", "A non-collinear magnetic order, of which none was calculated, may be lower.", "r²SCAN can give a metal moments that are too large, or that the real one lacks, and can choose the wrong order."], "caution": "The crystal's structure or ground state is in some doubt; see the notes after the results.", "values": {"plasma_frequency_eV": 1.97, "rms_fermi_velocity_1e5_m_per_s": 1.92, "resistivity_times_mean_free_path_1e-16_ohm_m2": 26.1, "lowest_plasma_frequency_eV": 1.86, "highest_plasma_frequency_eV": 2.17, "resistivity_times_mean_free_path_along_best_axis_1e-16_ohm_m2": 21.2, "resistivity_times_mean_free_path_along_worst_axis_1e-16_ohm_m2": 29.5}, "structure": {"cell": {"a": 6.752, "c": 3.732}, "sites": [["Zr", "3f", 0.4112, 0, 0], ["Fe", "3g", 0.7544, 0, 0.5], ["Ga", "1a", 0, 0, 0], ["Ge", "2d", "1/3", "2/3", 0.5]], "relaxed_in": "r²SCAN", "starting_structure": "a calculated one, made by putting other elements into a structure from the Materials Project or the Crystallography Open Database and relaxing it with the learned potential PET-OMat"}, "ground_state": {"method": "r²SCAN", "program": "dft", "energy_above_hull_meV_per_atom": 51, "magnetic_order": "antiferromagnetic"}, "notes_on_the_results": {"notes": ["The plasma frequency is 1.86 eV in the ab plane and 2.17 along c, with a root mean square of 1.97. On their own k-mesh, these sums have 0.66 states per eV and atom at the Fermi level.", "The resistivity times λ is 29.5 × 10⁻¹⁶ Ω m² in the ab plane and 21.2 along c, with a harmonic mean of 26.1.", "The remaining notes are on the crystal's structure and ground state.", "In its magnetic order, a distortion shifts atoms by up to 0.04 Å, which is averaged out in the structure that is given."]}, "run_times": {"this_property": ["r²SCAN single point with band energies, 8 runs (18 atoms, 416 k-points, spin-polarised): from 49 s (bands at 54 k-points) to 3.7 min (bands at 410 k-points) on 16 vCPUs (AMD EPYC), summing to 19 min.", "BoltzTraP2, band interpolation and Boltzmann transport, 4 runs (18 atoms, 22 bands): from 4 s (335 irreducible k-points) to 9 s (819 irreducible k-points) on 4 vCPUs (AMD EPYC), summing to 24 s.", "Together these used 5.0 vCPU-hours."]}}